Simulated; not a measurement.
{"formula": "WMo3Se2S6", "space_group": "P3m1", "property": "infrared spectrum", "method": {"name": "r²SCAN+rVV10, from the harmonic vibrations at Γ and the Born charges, with the response to a field in r²SCAN", "program": "dft", "known_error": "In our tests of r²SCAN on 200 measured infrared and Raman lines of 41 crystals, half of the frequencies were within 1.6% and nine in ten within 7%, soft ones worst, but no intensity was compared with a measurement."}, "notes": ["By symmetry, the optical modes are 11A1 + 11E, seen in both Raman and infrared spectra.", "Only a few kinds of bond are examined in naming a mode's motion, so it may also stretch others.", "The lines are at their harmonic, transverse frequencies. Stability away from Γ wasn't calculated. Intensities are areas, averaged over directions and for a mole of the formula as it's written. A relative one has the largest as 100. Brackets give the direction of the field that is absorbed. Only the main shares of the kinetic energy are given.", "The values leave out spin–orbit coupling."], "caution": "Some of these results are doubtful; see the notes after them.", "structure": {"cell": {"a": 3.203, "c": 25.244}, "sites": [["W", "1a", 0, 0, 0], ["Mo", "1a", 0, 0, 0.4912], ["Mo", "1b", "1/3", "2/3", 0.2458], ["Mo", "1b", "1/3", "2/3", 0.7452], ["Se", "1a", 0, 0, 0.6781], ["Se", "1a", 0, 0, 0.8123], ["S", "1a", 0, 0, 0.1846], ["S", "1a", 0, 0, 0.3071], ["S", "1b", "1/3", "2/3", 0.0615], ["S", "1b", "1/3", "2/3", 0.4299], ["S", "1b", "1/3", "2/3", 0.5524], ["S", "1b", "1/3", "2/3", 0.9385]], "relaxed_in": "r²SCAN+rVV10", "starting_structure": "a calculated one from the Alexandria database"}, "values": {"infrared_active_lines": 22, "strongest_line_cm-1": 294, "its_intensity_km_per_mol": 98.7, "total_intensity_km_per_mol": 200, "highest_polar_longitudinal_frequency_cm-1": 468, "lines": [{"frequency_cm-1": 19, "symmetry": "E (⊥ c)", "relative_intensity": 0, "raman_active": true, "kinetic_energy": "Mo 29%, W 28%, Se 24%"}, {"frequency_cm-1": 20, "symmetry": "E (⊥ c)", "relative_intensity": 0, "raman_active": true, "kinetic_energy": "Mo 44%, S 30%, W 15%"}, {"frequency_cm-1": 29, "symmetry": "E (⊥ c)", "relative_intensity": 0, "raman_active": true, "kinetic_energy": "Mo 51%, S 33%"}, {"frequency_cm-1": 33, "symmetry": "A1 (∥ c)", "relative_intensity": 0, "raman_active": true, "kinetic_energy": "Mo 29%, W 28%, Se 25%"}, {"frequency_cm-1": 35, "symmetry": "A1 (∥ c)", "relative_intensity": 0, "raman_active": true, "kinetic_energy": "Mo 44%, S 30%, W 16%"}, {"frequency_cm-1": 50, "symmetry": "A1 (∥ c)", "relative_intensity": 0, "raman_active": true, "kinetic_energy": "Mo 52%, S 33%"}, {"frequency_cm-1": 172, "symmetry": "E (⊥ c)", "relative_intensity": 0, "raman_active": true, "kinetic_energy": "Se 100%"}, {"frequency_cm-1": 248, "symmetry": "A1 (∥ c)", "relative_intensity": 0, "raman_active": true, "kinetic_energy": "Se 100%"}, {"frequency_cm-1": 282, "symmetry": "E (⊥ c)", "relative_intensity": 0, "raman_active": true, "kinetic_energy": "S 100%", "motion": "stretches Mo–S"}, {"frequency_cm-1": 283, "symmetry": "E (⊥ c)", "relative_intensity": 0, "raman_active": true, "kinetic_energy": "S 100%", "motion": "stretches Mo–S"}, {"frequency_cm-1": 294, "symmetry": "E (⊥ c)", "relative_intensity": 0, "raman_active": true, "kinetic_energy": "S 100%", "motion": "stretches W–S"}, {"frequency_cm-1": 294, "symmetry": "E (⊥ c)", "relative_intensity": 100, "raman_active": true, "kinetic_energy": "Mo 62%, Se 38%"}, {"frequency_cm-1": 351, "symmetry": "E (⊥ c)", "relative_intensity": 6, "raman_active": true, "kinetic_energy": "S 74%, W 26%", "motion": "stretches W–S"}, {"frequency_cm-1": 362, "symmetry": "A1 (∥ c)", "relative_intensity": 5, "raman_active": true, "kinetic_energy": "Mo 62%, Se 38%"}, {"frequency_cm-1": 379, "symmetry": "E (⊥ c)", "relative_intensity": 33, "raman_active": true, "kinetic_energy": "S 60%, Mo 40%", "motion": "stretches Mo–S"}, {"frequency_cm-1": 379, "symmetry": "E (⊥ c)", "relative_intensity": 39, "raman_active": true, "kinetic_energy": "S 60%, Mo 40%", "motion": "stretches Mo–S"}, {"frequency_cm-1": 409, "symmetry": "A1 (∥ c)", "relative_intensity": 0, "raman_active": true, "kinetic_energy": "S 100%", "motion": "stretches Mo–S"}, {"frequency_cm-1": 412, "symmetry": "A1 (∥ c)", "relative_intensity": 0, "raman_active": true, "kinetic_energy": "S 100%", "motion": "stretches Mo–S"}, {"frequency_cm-1": 422, "symmetry": "A1 (∥ c)", "relative_intensity": 0, "raman_active": true, "kinetic_energy": "S 100%", "motion": "stretches W–S"}, {"frequency_cm-1": 434, "symmetry": "A1 (∥ c)", "relative_intensity": 4, "raman_active": true, "kinetic_energy": "S 75%, W 25%", "motion": "stretches W–S"}, {"frequency_cm-1": 466, "symmetry": "A1 (∥ c)", "relative_intensity": 15, "raman_active": true, "kinetic_energy": "S 60%, Mo 40%", "motion": "stretches Mo–S"}, {"frequency_cm-1": 468, "symmetry": "A1 (∥ c)", "relative_intensity": 0, "raman_active": true, "kinetic_energy": "S 61%, Mo 39%", "motion": "stretches Mo–S"}]}, "ground_state": {"method": "r²SCAN+rVV10", "program": "dft", "energy_above_hull_meV_per_atom": 10, "magnetic_order": "none"}, "notes_on_the_results": {"notes": ["The Born charges, as means over directions and each element's atoms, are −0.39 for W, −0.94 for Mo, 0.67 for Se and 0.31 for S. A line's dipole needn't follow from the mean Born charges, since their principal values run from −1.74 to −0.53 for Mo and from 0.25 to 0.87 for Se.", "The lowest vibration at Γ, at 19 cm⁻¹, is too near zero to tell whether the crystal would distort.", "The remaining notes are on the crystal's structure and ground state.", "At its size, the gap in r²SCAN+rVV10 is typically 20 to 40% too narrow, by our tests, and can be under half the real one."]}, "run_times": {"this_property": ["r²SCAN+rVV10 finite-difference Γ-point phonons with their ground state (12 atoms, 144 k-points): 2.5 min on 16 vCPUs (Intel Xeon).", "r²SCAN DFPT permittivity and Born charges with their ground state (12 atoms, 144 k-points, further k-points of its own for the field's response): 51 s on 16 vCPUs (Intel Xeon).", "Together these used 54 vCPU-minutes."]}}